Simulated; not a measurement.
{"series": "Responses to fields and strains: ZrO2 with 1 Y on cation sites and 1 X on anion sites, in a cell of 32 formula units, stress-free", "what_changes": "the element X", "about": "These values are gathered from the members' own records, and the series may have further members that aren't given here. A pair of members is compared in the methods that have both. The methods disagree on it if two put it in opposite orders, each by more than any stated margin, and it's otherwise too close to tell if one is within that margin. Signs are counted likewise. A percentage is null where the mean size is within the margin. Agreement between methods doesn't show that they're right.", "quantities": [{"quantity": "the polar phase's mean static permittivity", "methods_and_checks": ["DFT, for one domain at 0 K, from structures that the learned potential PET-MAD proposed. Each functional has its own relaxations. Against measurements, the static permittivity of stress-free cells in r²SCAN+rVV10 had errors of −31 to +145% (8 values) in HfO2 and its alloys and −11 to +27% (6 values) in ZrO2 and its alloys."], "members": [{"member": "F", "r²SCAN+rVV10": 24.7, "r²SCAN": 25.5, "PBEsol": 26.0, "LDA": 24.2, "HSE06": 24.5}, {"member": "Cl", "r²SCAN+rVV10": 25.1, "r²SCAN": 26.0, "PBEsol": 26.5, "LDA": 24.6, "HSE06": 25.0}, {"member": "H", "r²SCAN+rVV10": 24.9, "r²SCAN": 25.7, "PBEsol": 26.2, "LDA": 24.4, "HSE06": 24.6}], "agreement": {"margin": 0.2, "all methods": {"on_each_member's_sign": {"agree": 3, "disagree": 0}, "on_each_pair's_order": {"agree": 1, "disagree": 0, "too_close_to_tell": 2}}, "r²SCAN against r²SCAN+rVV10": {"on_each_member's_sign": {"agree": 3, "disagree": 0}, "on_each_pair's_order": {"agree": 1, "disagree": 0, "too_close_to_tell": 2}, "mean_difference": 0.833, "mean_absolute_difference_as_percent_of_the_mean_size": 3.3, "mean_absolute_difference_in_changes_between_members_as_percent_of_their_mean_size": 25.0}, "PBEsol against r²SCAN+rVV10": {"on_each_member's_sign": {"agree": 3, "disagree": 0}, "on_each_pair's_order": {"agree": 1, "disagree": 0, "too_close_to_tell": 2}, "mean_difference": 1.33, "mean_absolute_difference_as_percent_of_the_mean_size": 5.4, "mean_absolute_difference_in_changes_between_members_as_percent_of_their_mean_size": 25.0}, "LDA against r²SCAN+rVV10": {"on_each_member's_sign": {"agree": 3, "disagree": 0}, "on_each_pair's_order": {"agree": 1, "disagree": 0, "too_close_to_tell": 2}, "mean_difference": -0.5, "mean_absolute_difference_as_percent_of_the_mean_size": 2.0, "mean_absolute_difference_in_changes_between_members_as_percent_of_their_mean_size": 0.0}, "HSE06 against r²SCAN+rVV10": {"on_each_member's_sign": {"agree": 3, "disagree": 0}, "on_each_pair's_order": {"agree": 1, "disagree": 0, "too_close_to_tell": 2}, "mean_difference": -0.2, "mean_absolute_difference_as_percent_of_the_mean_size": 0.8, "mean_absolute_difference_in_changes_between_members_as_percent_of_their_mean_size": 50.0}}}, {"quantity": "the polar phase's e33, in C/m²", "methods_and_checks": ["DFT, for one domain at 0 K, from structures that the learned potential PET-MAD proposed. Each functional has its own relaxations. Signs are for an axis along the polarisation, as counted from the fluorite structure. This quantity wasn't checked against measurements in HfO2 or ZrO2."], "members": [{"member": "F", "r²SCAN+rVV10": -1.61, "r²SCAN": -1.43, "PBEsol": -1.5, "LDA": -1.72, "HSE06": -1.36}, {"member": "Cl", "r²SCAN+rVV10": -1.69, "r²SCAN": -1.54, "PBEsol": -1.59, "LDA": -1.8, "HSE06": -1.5}, {"member": "H", "r²SCAN+rVV10": -1.61, "r²SCAN": -1.42, "PBEsol": -1.51, "LDA": -1.73, "HSE06": -1.33}], "agreement": {"margin": 0.015, "all methods": {"on_each_member's_sign": {"agree": 3, "disagree": 0}, "on_each_pair's_order": {"agree": 2, "disagree": 0, "too_close_to_tell": 1}}, "r²SCAN against r²SCAN+rVV10": {"on_each_member's_sign": {"agree": 3, "disagree": 0}, "on_each_pair's_order": {"agree": 2, "disagree": 0, "too_close_to_tell": 1}, "mean_difference": 0.173, "mean_absolute_difference_as_percent_of_the_mean_size": 10.6, "mean_absolute_difference_in_changes_between_members_as_percent_of_their_mean_size": 50.0}, "PBEsol against r²SCAN+rVV10": {"on_each_member's_sign": {"agree": 3, "disagree": 0}, "on_each_pair's_order": {"agree": 2, "disagree": 0, "too_close_to_tell": 1}, "mean_difference": 0.103, "mean_absolute_difference_as_percent_of_the_mean_size": 6.3, "mean_absolute_difference_in_changes_between_members_as_percent_of_their_mean_size": 12.5}, "LDA against r²SCAN+rVV10": {"on_each_member's_sign": {"agree": 3, "disagree": 0}, "on_each_pair's_order": {"agree": 2, "disagree": 0, "too_close_to_tell": 1}, "mean_difference": -0.113, "mean_absolute_difference_as_percent_of_the_mean_size": 6.9, "mean_absolute_difference_in_changes_between_members_as_percent_of_their_mean_size": 12.5}, "HSE06 against r²SCAN+rVV10": {"on_each_member's_sign": {"agree": 3, "disagree": 0}, "on_each_pair's_order": {"agree": 2, "disagree": 0, "too_close_to_tell": 1}, "mean_difference": 0.24, "mean_absolute_difference_as_percent_of_the_mean_size": 14.7, "mean_absolute_difference_in_changes_between_members_as_percent_of_their_mean_size": 112.5}}}, {"quantity": "the polar phase's d33 with its plane clamped, in pm/V", "methods_and_checks": ["DFT, for one domain at 0 K, from structures that the learned potential PET-MAD proposed. Each functional has its own relaxations. Signs are for an axis along the polarisation, as counted from the fluorite structure. This quantity wasn't checked against measurements in HfO2 or ZrO2."], "members": [{"member": "F", "r²SCAN+rVV10": -4.35, "r²SCAN": -3.82, "PBEsol": -4.17, "LDA": -4.64, "HSE06": -3.46}, {"member": "Cl", "r²SCAN+rVV10": -4.73, "r²SCAN": -4.27, "PBEsol": -4.61, "LDA": -5.06, "HSE06": -3.98}, {"member": "H", "r²SCAN+rVV10": -4.34, "r²SCAN": -3.78, "PBEsol": -4.19, "LDA": -4.68, "HSE06": -3.4}], "agreement": {"margin": 0.05, "all methods": {"on_each_member's_sign": {"agree": 3, "disagree": 0}, "on_each_pair's_order": {"agree": 2, "disagree": 0, "too_close_to_tell": 1}}, "r²SCAN against r²SCAN+rVV10": {"on_each_member's_sign": {"agree": 3, "disagree": 0}, "on_each_pair's_order": {"agree": 2, "disagree": 0, "too_close_to_tell": 1}, "mean_difference": 0.517, "mean_absolute_difference_as_percent_of_the_mean_size": 11.5, "mean_absolute_difference_in_changes_between_members_as_percent_of_their_mean_size": 25.6}, "PBEsol against r²SCAN+rVV10": {"on_each_member's_sign": {"agree": 3, "disagree": 0}, "on_each_pair's_order": {"agree": 2, "disagree": 0, "too_close_to_tell": 1}, "mean_difference": 0.15, "mean_absolute_difference_as_percent_of_the_mean_size": 3.4, "mean_absolute_difference_in_changes_between_members_as_percent_of_their_mean_size": 15.4}, "LDA against r²SCAN+rVV10": {"on_each_member's_sign": {"agree": 3, "disagree": 0}, "on_each_pair's_order": {"agree": 2, "disagree": 0, "too_close_to_tell": 1}, "mean_difference": -0.32, "mean_absolute_difference_as_percent_of_the_mean_size": 7.2, "mean_absolute_difference_in_changes_between_members_as_percent_of_their_mean_size": 12.8}, "HSE06 against r²SCAN+rVV10": {"on_each_member's_sign": {"agree": 3, "disagree": 0}, "on_each_pair's_order": {"agree": 2, "disagree": 0, "too_close_to_tell": 1}, "mean_difference": 0.86, "mean_absolute_difference_as_percent_of_the_mean_size": 19.2, "mean_absolute_difference_in_changes_between_members_as_percent_of_their_mean_size": 48.7}}}, {"quantity": "the tetragonal phase's mean static permittivity", "methods_and_checks": ["DFT, for one domain at 0 K, from structures that the learned potential PET-MAD proposed. Each functional has its own relaxations. Against measurements, the static permittivity of stress-free cells in r²SCAN+rVV10 had errors of −31 to +145% (8 values) in HfO2 and its alloys and −11 to +27% (6 values) in ZrO2 and its alloys."], "members": [{"member": "F", "r²SCAN+rVV10": 48.5, "r²SCAN": 57.3, "PBEsol": 51.7, "LDA": 39.6, "HSE06": 54.0}, {"member": "Cl", "note": "In r²SCAN+rVV10, r²SCAN, PBEsol and HSE06 the tetragonal cell has distorted with the cell's own period, and only 45 to 71% of the Hf and Zr that could have eight bonds keep them. That can halve its permittivity. The other methods are in a less distorted form. In r²SCAN+rVV10 the tetragonal cell would deform if it were wholly free, so its permittivity is only that of a held cell. The other methods weren't tested for that.", "PBEsol": 53.0, "LDA": 44.9, "HSE06": 40.8}, {"member": "H", "r²SCAN+rVV10": 47.6, "r²SCAN": 55.6, "PBEsol": 50.4, "LDA": 39.4, "HSE06": 51.6}]}, {"quantity": "the monoclinic phase's mean static permittivity", "methods_and_checks": ["DFT, for one domain at 0 K, from structures that the learned potential PET-MAD proposed. Each functional has its own relaxations. Against measurements, the static permittivity of stress-free cells in r²SCAN+rVV10 had errors of −31 to +145% (8 values) in HfO2 and its alloys and −11 to +27% (6 values) in ZrO2 and its alloys."], "members": [{"member": "F", "r²SCAN+rVV10": 19.5, "r²SCAN": 19.9, "PBEsol": 20.4, "LDA": 19.2, "HSE06": 19.1}, {"member": "Cl", "r²SCAN+rVV10": 20.1, "r²SCAN": 20.5, "PBEsol": 21.0, "LDA": 19.8, "HSE06": 19.7}, {"member": "H", "r²SCAN+rVV10": 19.4, "r²SCAN": 19.8, "PBEsol": 20.3, "LDA": 19.1, "HSE06": 19.0}], "agreement": {"margin": 0.2, "all methods": {"on_each_member's_sign": {"agree": 3, "disagree": 0}, "on_each_pair's_order": {"agree": 2, "disagree": 0, "too_close_to_tell": 1}}, "r²SCAN against r²SCAN+rVV10": {"on_each_member's_sign": {"agree": 3, "disagree": 0}, "on_each_pair's_order": {"agree": 2, "disagree": 0, "too_close_to_tell": 1}, "mean_difference": 0.4, "mean_absolute_difference_as_percent_of_the_mean_size": 2.0, "mean_absolute_difference_in_changes_between_members_as_percent_of_their_mean_size": 0.0}, "PBEsol against r²SCAN+rVV10": {"on_each_member's_sign": {"agree": 3, "disagree": 0}, "on_each_pair's_order": {"agree": 2, "disagree": 0, "too_close_to_tell": 1}, "mean_difference": 0.9, "mean_absolute_difference_as_percent_of_the_mean_size": 4.6, "mean_absolute_difference_in_changes_between_members_as_percent_of_their_mean_size": 0.0}, "LDA against r²SCAN+rVV10": {"on_each_member's_sign": {"agree": 3, "disagree": 0}, "on_each_pair's_order": {"agree": 2, "disagree": 0, "too_close_to_tell": 1}, "mean_difference": -0.3, "mean_absolute_difference_as_percent_of_the_mean_size": 1.5, "mean_absolute_difference_in_changes_between_members_as_percent_of_their_mean_size": 0.0}, "HSE06 against r²SCAN+rVV10": {"on_each_member's_sign": {"agree": 3, "disagree": 0}, "on_each_pair's_order": {"agree": 2, "disagree": 0, "too_close_to_tell": 1}, "mean_difference": -0.4, "mean_absolute_difference_as_percent_of_the_mean_size": 2.0, "mean_absolute_difference_in_changes_between_members_as_percent_of_their_mean_size": 0.0}}}]}